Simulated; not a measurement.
{"formula": "Ti2ON", "space_group": "P4/mmm", "property": "core-level shift in X-ray photoemission", "of": {"line": "N 1s", "reference": "TiN, in space group 225"}, "method": {"name": "r²SCAN without spin–orbit coupling, with a core electron lifted to the Fermi level on one atom in a supercell of 64 atoms, and the valence electrons relaxed (ΔSCF). Our own script subtracts the reference crystal's result", "program": "VASP 6.6.1", "known_error": "Our only tests on magnets were ten lines of Fe, Co, Ni, NiO, Co₃Sn₂S₂, CuBi₂O₄ and VN (to which r²SCAN gives moments), of which divalent Cu's lay 1.5 eV below the measured one, and the others from 0.7 below to 0.4 above, while in ionic oxides without moments most lines were about 1 eV too high."}, "notes": ["The spins were started in the crystal's antiferromagnetic order. The reference, TiN, is calculated with no moments allowed, so any shift includes what the moments themselves do.", "A positive shift is a higher binding energy than the reference's. The initial-state part is from the level's depth in the ground state, and the screening part is positive where the hole is screened less well than in the reference. Satellites, vibrations and surfaces are left out.", "The level's depth is from the crystal's own cell, and the screening part from two runs of the supercell with the same settings, with the hole and without. There the hole's atom is a species of its own, and the others may have softer PAW files.", "The reference was calculated at its measured structure."], "caution": "The crystal's structure or ground state is in some doubt; see the notes after the results.", "values": {"binding_energy_from_the_fermi_level_eV": 397.37, "binding_energy_shift_eV": 0.2, "initial_state_part_eV": 0.21, "screening_part_eV": -0.01, "counted_from": "the Fermi level", "reference_counted_from": "the Fermi level"}, "structure": {"cell": {"a": 3, "c": 4.247}, "sites": [["Ti", "1a", 0, 0, 0], ["Ti", "1d", 0.5, 0.5, 0.5], ["O", "1b", 0, 0, 0.5], ["N", "1c", 0.5, 0.5, 0]], "relaxed_in": "r²SCAN", "starting_structure": "an ordered model of a disordered alloy, made by putting other elements into a structure from the Materials Project or the Crystallography Open Database and relaxing it with the learned potential PET-OMat"}, "ground_state": {"method": "r²SCAN", "program": "our DFT code", "energy_above_hull_meV_per_atom": 130, "magnetic_order": "antiferromagnetic", "kind_of_order_is_decided_in_this_method": false}, "notes_on_the_results": {"notes": ["The remaining notes are on the crystal's structure and ground state.", "The magnetic order is undecided, since the lowest states are too close to rank with confidence. Only some starts reach its moments, and DFT often gives such a metal moments that the real one lacks, so this one's may not be real."]}, "run_times": {"this_property": ["VASP, r²SCAN ground state with its core levels, 2 runs: 46 s (2 atoms, 22×22×22 k-mesh) and 7.9 min (8 atoms, 1,152 k-points, spin-polarised) on 16 vCPUs.", "VASP, r²SCAN ΔSCF core-level binding energy from a ground state and a core-hole run, 2 runs: 6.1 min (54 atoms, 4×4×4 k-mesh) and 28 min (64 atoms, 36 k-points, spin-polarised) on 16 vCPUs.", "Together these used 11 vCPU-hours.", "Its runs, timed or not, include those on its reference."]}}